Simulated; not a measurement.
{"formula": "Ag2PdF4", "space_group": "P2_1/c", "property": "band gap", "method": {"name": "HSE06, without phonons or spin–orbit coupling, but for the values that name the coupling", "program": "dft", "known_error": "We have no test on such crystals, and in our tests on nine compounds of Pd, Pt or Ir without moments, none an oxide, fluoride or chloride, HSE06 missed the measured gap by 0.3 eV on average, either way."}, "notes": ["If this gap lies between the filled and the empty d levels of Pd, excitations within that shell can absorb light far below it.", "Coordinates of k are in the reciprocal axes of the conventional cell."], "caution": "The crystal's structure or ground state is in some doubt; see the notes after the results.", "structure": {"cell": {"a": 3.824, "b": 8.827, "c": 5.962, "beta": 95.3}, "sites": [["Ag", "4e", 0.3219, 0.1667, 0.6586], ["Pd", "2a", 0, 0, 0], ["F", "4e", 0.2007, 0.706, 0.5221], ["F", "4e", 0.2775, 0.0505, 0.2858]], "relaxed_in": "r²SCAN", "starting_structure": "a guess, made by putting other elements into another crystal's structure, and relaxing or resizing it with learned potentials"}, "values": {"band_gap_eV": 2.87, "gap_type": "indirect", "valence_top_at": "zone-boundary point k = (0.5, 0, 0)", "conduction_bottom_at": "Γ", "least_direct_gap_eV": 3.01, "least_direct_gap_at": "Γ", "band_gap_with_spin_orbit_eV": 2.85}, "ground_state": {"method": "r²SCAN", "program": "dft", "energy_above_hull_meV_per_atom": 0, "band_gap_eV": 1.31, "magnetic_order": "none"}, "notes_on_the_results": {"notes": ["The gap with spin–orbit coupling is HSE06's, less the 0.02 eV that the coupling takes from the gap in r²SCAN on this structure.", "The remaining notes are on the crystal's structure and ground state.", "The crystal's relaxation began in space group P-1 with 14 atoms in the primitive cell, and ended within 0.03 Å of the higher symmetry of space group P2_1/c.", "Learned potentials relaxed some other structures of this formula and put them higher, and DFT didn't calculate them, so one may still be lower."]}, "run_times": {"this_property": ["HSE06 single point with band energies (14 atoms, 84 k-points, bands at 6 k-points): 31 s on 16 vCPUs (AMD EPYC).", "r²SCAN+SOC single point with band energies (14 atoms, 48 k-points, with a search for the band edges over many further k-points): 13 s on 16 vCPUs (AMD EPYC).", "Together these used 12 vCPU-minutes.", "Of these, the runs added for a study of the band edges with spin–orbit coupling (methods run: r²SCAN+SOC) used 3.5 vCPU-minutes.", "A calculation may also rest on runs that weren't added for it."]}}